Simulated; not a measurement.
{"material": "amorphous SiO₂/largely crystalline HfO₂ with an oxide layer of 50% Ag and 50% Mg", "family": "dipole layers between amorphous silica and largely crystalline hafnia", "design": {"dopant": "Mg", "codopant": "Ag", "share": 50}, "added_cations_1e14_per_cm2": {"Ag": 3.63, "Mg": 3.63}, "method": "Learned potentials made this structure. NEP89 quenched the two films, and PET-MAD relaxed them, and then, with every mass set to 25 u, melted the middle of the stack at 5000 K, held it at 3200 K for 4.5 ps, cooled it to 1400 K in 9 ps and then to 100 K, and relaxed it. r²SCAN at 500 eV (PAW, Γ point, dipole correction) then relaxed it for up to 12 steps, towards 0.12 eV/Å. Atoms tagged 0 stayed where the potentials put them, and those tagged 2 moved as one body. The undoped stacks' and crystalline oxides' values were calculated beforehand in the DFT code, with the same PAW files. A threshold shift is the vacuum step of a blank, which is the same stack with a layer of HfO₂, less this stack's.", "check_against_measurements": "This method missed its check: for six elements, differences between mean shifts were 0.32 V off, where 0.25 was allowed and predicting no change gives 0.44. That supports a large change's direction, and not its size. The other quantities are unchecked. No measured shift was compared for Ag.", "limits": "There is no silicon channel, gate metal or fixed charge, and the layer was put at the interface by hand. The potentials have no explicit long-range electrostatics. PET-MAD's energies favour large dipoles more than r²SCAN's do, so it probably exaggerates differences between layers. The slab's free faces can set its gap. The melt's height is fixed by an assumed volume for each oxide, which the added thickness mostly repeats.", "note": "This is one small glass. Its step scatters from glass to glass by 0.6 to 1.2 V, depending on the layer, so only the mean of many is a prediction. A state's shares are as the DFT code divides it among the atoms, and another division would give other shares.", "zero_of_the_shifts": "The blank only adds HfO₂ to HfO₂, which should shift nothing, yet its vacuum step lies 0.26 ± 0.05 V from that of the stack with no layer, for an unknown cause. So the zero of these shifts is unsure by about that much, and those from the blank were mostly more negative than the measured ones.", "threshold_shift_of_all_cells_V": {"mean": -0.776, "standard_error": 0.081, "cells": 123, "mean_from_the_stack_with_no_layer": -0.506}, "r2SCAN": {"vacuum_step_hafnia_less_silica_eV": -1.232, "slab_gap_eV": 3.012, "highest_filled_state_shares": {"Si": 0.01, "O": 0.42, "Hf": 0.02, "Mg": 0.01, "Ag": 0.55}, "lowest_empty_state_shares": {"Si": 0.04, "O": 0.49, "Hf": 0.09, "Mg": 0.03, "Ag": 0.35}, "threshold_shift_V": -0.743, "largest_force_left_eV_per_angstrom": 0.087, "dopants": {"Ag": {"effective_coordination_number": 2.88, "oxygen_bond_angstrom": 2.294, "share_of_its_oxygens_on_Si": 0.82, "share_of_its_oxygens_on_Hf": 0.45}, "Mg": {"effective_coordination_number": 3.96, "oxygen_bond_angstrom": 2.015, "share_of_its_oxygens_on_Si": 0.56, "share_of_its_oxygens_on_Hf": 0.69}}, "Si_O_Si_bridges": 39, "oxygens_on_one_Si": 18, "O_O_bonds": 0}, "structure_from_the_learned_potentials": {"cell_angstrom": [10.5, 10.5, 29.0], "elements": "Si Si O O O Si O Si Si O O Si O O Si O O O O O O Si O O Si Si Si Si O O O Si O O O O Si O Si O O O O O Si O O O Si O O Si O Si O O Si O O O Si O Si O O O O O Si O Si O O O O Hf O Hf O Hf O O Hf O Hf Hf O O Hf O O O Hf O Hf O Hf O O O Hf O Hf O Hf Hf O Hf O O O O O O O O O O O O Hf O O O O Hf Hf O O Hf O O O Hf Hf Hf O Hf O O Hf O O O Mg O Ag O O O Ag Mg Mg Mg Ag Ag O O", "tags": "01101100010001111011011010111101100111011111110010010011101000001100010021211111222212222112121221111122111221211121212122121212122221222111221111111111111111", "positions_angstrom": [[5.265, 9.789, 6.534], [7.581, 5.745, 9.588], [10.206, 8.775, 15.105], [4.364, 3.748, 6.939], [8.65, 5.255, 10.714], [1.763, 5.662, 12.509], [2.082, 4.79, 7.59], [4.171, 7.804, 8.547], [0.012, 1.104, 7.261], [3.459, 9.566, 12.196], [4.382, 6.175, 8.267], [0.307, 8.926, 6.269], [2.952, 1.602, 7.744], [8.378, 1.463, 12.97], [8.668, 9.416, 11.162], [6.36, 9.187, 16.871], [7.733, 6.99, 12.928], [5.263, 8.869, 7.912], [9.687, 2.887, 11.13], [7.075, 9.063, 11.446], [6.665, 4.502, 9.06], [3.739, 8.035, 11.679], [1.794, 2.932, 9.491], [0.81, 10.486, 6.373], [8.463, 1.855, 11.407], [8.231, 9.89, 6.506], [10.306, 8.674, 16.75], [6.664, 7.51, 11.85], [2.844, 4.45, 12.786], [1.113, 0.32, 12.169], [0.596, 0.721, 8.759], [5.305, 10.231, 16.163], [1.968, 2.799, 16.454], [3.448, 6.298, 5.898], [4.139, 8.991, 5.608], [9.428, 9.137, 12.577], [2.602, 0.443, 11.75], [7.078, 2.539, 10.883], [2.056, 1.378, 9.077], [2.593, 6.959, 11.984], [9.26, 8.342, 10.095], [0.606, 7.356, 17.245], [6.6, 6.708, 10.448], [5.097, 3.151, 13.573], [10.016, 4.389, 10.631], [3.37, 1.804, 12.272], [1.498, 8.148, 5.478], [10.365, 4.466, 9.066], [0.592, 2.617, 15.584], [6.758, 9.815, 5.848], [2.825, 8.132, 7.689], [5.962, 3.329, 9.996], [8.307, 6.558, 8.359], [2.994, 7.885, 6.081], [3.999, 8.089, 10.099], [2.848, 0.488, 10.133], [3.987, 3.313, 12.393], [8.932, 0.849, 6.898], [8.744, 0.44, 10.636], [9.318, 9.075, 5.58], [3.603, 5.219, 7.159], [0.397, 2.699, 7.15], [4.455, 2.186, 7.546], [5.073, 0.924, 6.708], [4.788, 3.806, 11.034], [0.73, 5.081, 11.409], [5.297, 2.321, 8.944], [10.45, 8.149, 7.688], [1.056, 3.74, 8.259], [5.133, 7.581, 12.42], [9.045, 8.014, 8.517], [8.076, 9.159, 7.939], [2.106, 5.75, 23.462], [8.747, 8.563, 17.286], [9.102, 5.75, 23.458], [7.369, 7.126, 16.652], [0.09, 1.837, 19.224], [3.832, 7.762, 19.48], [4.175, 9.282, 15.406], [7.356, 9.367, 18.783], [9.095, 2.94, 23.518], [2.101, 0.499, 23.468], [0.353, 1.791, 23.096], [0.357, 0.538, 21.512], [8.926, 4.245, 16.138], [9.108, 9.628, 21.998], [9.107, 0.501, 23.47], [0.352, 3.264, 21.71], [3.854, 7.039, 23.094], [0.184, 4.079, 14.942], [7.613, 5.23, 17.379], [5.603, 8.189, 23.521], [7.484, 5.562, 19.395], [5.599, 0.499, 23.454], [9.548, 7.411, 13.769], [7.362, 0.532, 21.512], [2.105, 4.377, 21.991], [9.933, 2.572, 16.766], [1.87, 4.591, 19.745], [3.083, 2.512, 18.862], [7.438, 2.087, 19.81], [5.488, 9.515, 19.824], [9.099, 4.375, 21.992], [7.34, 5.786, 21.512], [1.194, 3.163, 18.336], [4.032, 0.791, 19.21], [0.36, 4.895, 17.617], [5.597, 4.379, 21.995], [2.106, 2.941, 23.519], [6.72, 7.332, 18.617], [2.104, 8.192, 23.52], [5.742, 6.826, 15.621], [2.289, 10.178, 19.843], [2.761, 6.353, 15.46], [7.358, 8.51, 21.709], [7.653, 0.782, 18.412], [5.599, 5.747, 23.473], [9.115, 9.584, 19.883], [3.842, 0.53, 21.507], [0.449, 10.003, 17.395], [5.605, 9.621, 21.991], [5.596, 2.94, 23.519], [1.958, 7.514, 19.858], [3.855, 8.506, 21.701], [4.643, 0.708, 17.285], [3.849, 1.79, 23.088], [0.376, 10.464, 19.326], [3.851, 3.254, 21.694], [5.755, 4.571, 19.898], [7.353, 7.039, 23.096], [0.357, 8.51, 21.699], [0.358, 5.787, 21.507], [7.346, 3.26, 21.7], [0.589, 6.255, 19.182], [0.357, 7.043, 23.09], [2.106, 9.627, 21.993], [3.858, 5.783, 21.51], [3.978, 7.383, 16.423], [4.001, 6.202, 18.243], [0.712, 6.322, 13.6], [7.349, 1.793, 23.09], [9.109, 8.189, 23.522], [8.567, 3.829, 19.71], [5.552, 1.92, 19.817], [3.898, 4.421, 19.288], [9.216, 6.562, 19.555], [3.946, 2.385, 15.486], [5.998, 0.666, 15.026], [3.582, 8.765, 17.901], [0.67, 1.303, 14.705], [2.348, 10.461, 15.17], [10.151, 0.363, 13.386], [6.837, 2.134, 14.072], [1.001, 5.809, 15.845], [5.587, 5.026, 14.527], [5.627, 10.066, 13.164], [7.59, 3.554, 15.044], [8.92, 6.353, 15.413]]}, "structure_after_r2SCAN": {"cell_angstrom": [10.5, 10.5, 29.0], "elements": "Si Si O O O Si O Si Si O O Si O O Si O O O O O O Si O O Si Si Si Si O O O Si O O O O Si O Si O O O O O Si O O O Si O O Si O Si O O Si O O O Si O Si O O O O O Si O Si O O O O Hf O Hf O Hf O O Hf O Hf Hf O O Hf O O O Hf O Hf O Hf O O O Hf O Hf O Hf Hf O Hf O O O O O O O O O O O O Hf O O O O Hf Hf O O Hf O O O Hf Hf Hf O Hf O O Hf O O O Mg O Ag O O O Ag Mg Mg Mg Ag Ag O O", "tags": "01101100010001111011011010111101100111011111110010010011101000001100010021211111222212222112121221111122111221211121212122121212122221222111221111111111111111", "positions_angstrom": [[5.265, 9.789, 6.534], [7.578, 5.751, 9.591], [10.274, 9.049, 15.071], [4.364, 3.748, 6.939], [8.657, 5.282, 10.712], [1.782, 5.755, 12.494], [2.082, 4.79, 7.59], [4.171, 7.804, 8.547], [0.012, 1.104, 7.261], [3.548, 9.63, 12.202], [4.382, 6.175, 8.267], [0.307, 8.926, 6.269], [2.952, 1.602, 7.744], [8.402, 1.564, 12.991], [8.685, 9.495, 11.137], [6.442, 9.504, 16.867], [7.814, 7.1, 12.911], [5.263, 8.869, 7.912], [9.706, 2.938, 11.145], [7.095, 9.131, 11.416], [6.665, 4.502, 9.06], [3.8, 8.099, 11.68], [1.796, 2.934, 9.482], [0.81, 10.486, 6.373], [8.47, 1.922, 11.421], [8.231, 9.89, 6.506], [10.384, 8.992, 16.727], [6.716, 7.575, 11.837], [2.841, 4.524, 12.791], [1.2, 0.369, 12.297], [0.596, 0.721, 8.759], [5.367, 10.525, 16.154], [2.011, 3.11, 16.432], [3.448, 6.298, 5.898], [4.139, 8.991, 5.608], [9.451, 9.281, 12.554], [2.668, 0.507, 11.804], [7.07, 2.58, 10.903], [2.056, 1.378, 9.077], [2.652, 7.015, 11.951], [9.269, 8.393, 10.087], [0.698, 7.688, 17.238], [6.624, 6.742, 10.45], [5.14, 3.353, 13.585], [10.032, 4.434, 10.637], [3.448, 1.873, 12.315], [1.498, 8.148, 5.478], [10.365, 4.466, 9.066], [0.62, 2.909, 15.582], [6.758, 9.815, 5.848], [2.825, 8.132, 7.689], [5.952, 3.343, 9.997], [8.307, 6.558, 8.359], [2.994, 7.885, 6.081], [4.035, 8.135, 10.092], [2.84, 0.542, 10.178], [4.013, 3.407, 12.412], [8.932, 0.849, 6.898], [8.749, 0.521, 10.622], [9.318, 9.075, 5.58], [3.603, 5.219, 7.159], [0.397, 2.699, 7.15], [4.455, 2.186, 7.546], [5.073, 0.924, 6.708], [4.778, 3.849, 11.017], [0.738, 5.15, 11.413], [5.297, 2.321, 8.944], [10.45, 8.149, 7.688], [1.056, 3.74, 8.259], [5.192, 7.64, 12.421], [9.045, 8.014, 8.517], [8.076, 9.159, 7.939], [2.219, 6.164, 23.465], [8.827, 8.903, 17.268], [9.214, 6.164, 23.462], [7.428, 7.458, 16.669], [0.211, 2.167, 19.197], [3.953, 8.093, 19.511], [4.224, 9.569, 15.424], [7.462, 9.746, 18.764], [9.208, 3.354, 23.521], [2.213, 0.913, 23.471], [0.466, 2.205, 23.099], [0.469, 0.952, 21.516], [8.962, 4.552, 16.146], [9.221, 10.043, 22.002], [9.219, 0.915, 23.473], [0.465, 3.678, 21.713], [3.966, 7.454, 23.098], [0.214, 4.374, 14.942], [7.688, 5.566, 17.4], [5.716, 8.603, 23.525], [7.605, 5.942, 19.405], [5.712, 0.913, 23.458], [9.613, 7.603, 13.758], [7.474, 0.946, 21.515], [2.217, 4.791, 21.994], [9.976, 2.888, 16.774], [1.985, 4.942, 19.747], [3.187, 2.846, 18.816], [7.498, 2.486, 19.822], [5.596, 9.906, 19.824], [9.212, 4.789, 21.996], [7.452, 6.2, 21.515], [1.302, 3.507, 18.334], [4.135, 1.124, 19.208], [0.446, 5.222, 17.626], [5.709, 4.793, 21.998], [2.219, 3.356, 23.522], [6.811, 7.698, 18.644], [2.216, 8.606, 23.524], [5.796, 7.1, 15.66], [2.401, 10.545, 19.845], [2.821, 6.637, 15.484], [7.471, 8.924, 21.713], [7.702, 1.169, 18.429], [5.712, 6.161, 23.476], [9.211, 9.98, 19.88], [3.954, 0.944, 21.51], [0.538, 10.314, 17.386], [5.717, 10.035, 21.994], [5.709, 3.354, 23.522], [2.068, 7.87, 19.858], [3.968, 8.92, 21.705], [4.735, 1.038, 17.264], [3.961, 2.204, 23.091], [0.486, 10.802, 19.317], [3.964, 3.668, 21.697], [5.878, 4.934, 19.905], [7.466, 7.453, 23.1], [0.469, 8.924, 21.703], [0.471, 6.201, 21.51], [7.459, 3.674, 21.703], [0.708, 6.61, 19.175], [0.469, 7.457, 23.093], [2.218, 10.042, 21.996], [3.971, 6.197, 21.514], [4.032, 7.683, 16.45], [4.099, 6.526, 18.263], [0.756, 6.511, 13.556], [7.462, 2.207, 23.094], [9.222, 8.604, 23.525], [8.687, 4.207, 19.728], [5.617, 2.3, 19.836], [4.028, 4.717, 19.266], [9.338, 6.936, 19.547], [4.028, 2.736, 15.563], [6.061, 0.898, 14.979], [3.705, 9.09, 17.934], [0.685, 1.591, 14.705], [2.404, 10.779, 15.173], [10.194, 0.479, 13.468], [6.915, 2.376, 14.089], [1.063, 6.091, 15.864], [5.578, 5.237, 14.621], [5.735, 10.192, 13.162], [7.622, 3.828, 15.073], [8.983, 6.655, 15.44]]}, "run_times": ["melt and quench of 2 cells with the learned potential PET-MAD, 64 runs (158 atoms): 2,712 to 5,168 s each on 4 vCPUs (AMD EPYC, Intel Xeon).", "r²SCAN relaxation, 124 runs (158 atoms): 103 to 993 s each on 16 vCPUs (AMD EPYC, Intel Xeon).", "HSE06 single point, 3 runs (158 atoms): 887 to 1,082 s each on 16 vCPUs (Intel Xeon)."]}